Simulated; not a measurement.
{"formula": "Ba4Au2AsP", "space_group": "P2/m", "property": "Seebeck coefficient against doping and temperature", "of": {"carriers": "electrons"}, "method": {"name": "Boltzmann equation at a constant relaxation time, on HSE06's bands with spin–orbit coupling, as our own script fitted them to its levels and r²SCAN's", "program": "The DFT code and BoltzTraP2 26.3.1", "known_error": "In our tests on 16 doped crystals with gaps under 1 eV in r²SCAN, it missed 66 measured coefficients by 20 μV/K in the median, and nine in ten by under 70."}, "notes": ["BoltzTraP2 interpolated the bands from 216 k-points that symmetry leaves distinct, and misses further points near the edges by about 2 meV.", "Each mass is that of one parabolic band with as many electrons and the same conductivity or Seebeck coefficient. Those are of the electrons alone, and count the undoped crystal's own among them.", "The values without an axis are for grains of all orientations side by side. In so low a symmetry the axes are the conductivity's principal ones, which are found anew at each doping and temperature.", "While one sign of carrier conducts, the coefficient depends on how the relaxation time changes with energy, and not on its length. The second set of values has scattering in proportion to the density of states, which in doped crystals missed measurements by more, nearly always falling short, and sometimes had the wrong sign.", "The highest power factor is sought among the dopings of 10¹⁷ to 10²¹ per cm³ that give the coefficient the carriers' own sign, and leave the Fermi level within 0.5 eV of the gap.", "Doping only moves the Fermi level in the static crystal's bands, which is crude at 10²¹ per cm³. Phonon drag and polarons are left out, and whether the crystal can be so doped or so heated isn't calculated.", "The remaining notes are on the crystal's structure and ground state.", "With spin–orbit coupling a gap in r²SCAN+rVV10 is usually too narrow, so it needn't be nearer the real one than the gap without."], "caution": "Some of these results are doubtful; see the notes after them.", "structure": {"cell": {"a": 7.964, "b": 4.74, "c": 8.211, "beta": 110.1}, "sites": [["Ba", "2m", 0.2737, 0, 0.7541], ["Ba", "2n", 0.2749, 0.5, 0.2619], ["Au", "1a", 0, 0, 0], ["Au", "1f", 0, 0.5, 0.5], ["As", "1e", 0.5, 0.5, 0], ["P", "1g", 0.5, 0, 0.5]], "relaxed_in": "r²SCAN+rVV10", "starting_structure": "a calculated one from the Alexandria database"}, "values": {"net_doping_per_cm3": [1e+18, 1e+19, 1e+20, 1e+21], "seebeck_coefficient_microvolt_per_K": {"300 K": [-434, -247, -97, -28], "600 K": [-541, -346, -166, -54], "900 K": [-533, -404, -217, -76]}, "seebeck_coefficient_with_scattering_by_density_of_states_microvolt_per_K": {"300 K": [-336, -164, -54, 0], "600 K": [-458, -266, -103, -1], "900 K": [-478, -325, -144, -9]}, "seebeck_coefficient_by_axis_microvolt_per_K": {"best conducting": {"300 K": [-436, -248, -96, -26], "600 K": [-540, -344, -164, -50], "900 K": [-540, -401, -214, -71]}, "second": {"300 K": [-429, -244, -97, -29], "600 K": [-543, -347, -168, -56], "900 K": [-533, -406, -220, -80]}, "third": {"300 K": [-438, -249, -97, -31], "600 K": [-541, -345, -167, -57], "900 K": [-523, -405, -219, -81]}}, "conductivity_over_relaxation_time_1e18_per_ohm_m_s": {"300 K": [0.079, 0.78, 7.2, 45], "600 K": [0.071, 0.7, 6.6, 43], "900 K": [0.1, 0.62, 5.8, 40]}, "conductivity_over_relaxation_time_by_axis_1e18_per_ohm_m_s": {"best conducting": {"300 K": [0.096, 0.95, 8.8, 52], "600 K": [0.087, 0.86, 8.0, 50], "900 K": [0.12, 0.76, 7.0, 46]}, "second": {"300 K": [0.071, 0.69, 6.5, 42], "600 K": [0.064, 0.63, 5.9, 40], "900 K": [0.094, 0.57, 5.3, 37]}, "third": {"300 K": [0.069, 0.69, 6.3, 41], "600 K": [0.063, 0.62, 5.8, 39], "900 K": [0.092, 0.55, 5.2, 36]}}, "undoped_seebeck_coefficient_microvolt_per_K": {"600 K": -750, "900 K": -531}, "undoped_seebeck_coefficient_with_scattering_by_density_of_states_microvolt_per_K": {"600 K": -778, "900 K": -516}, "undoped_seebeck_coefficient_by_axis_microvolt_per_K": {"best conducting": {"600 K": -784, "900 K": -552}, "second": {"600 K": -698, "900 K": -529}, "third": {"600 K": -758, "900 K": -505}}, "undoped_conductivity_over_relaxation_time_1e18_per_ohm_m_s": {"600 K": 0.0017, "900 K": 0.066}, "undoped_conductivity_over_relaxation_time_by_axis_1e18_per_ohm_m_s": {"best conducting": {"600 K": 0.002, "900 K": 0.079}, "second": {"600 K": 0.0015, "900 K": 0.06}, "third": {"600 K": 0.0015, "900 K": 0.06}}, "undoped_carriers_of_each_sign_per_cm3": {"600 K": 2.2e+16, "900 K": 1e+18}, "fermi_level_above_the_conduction_band_bottom_eV": {"300 K": [-0.05, 0.01, 0.12, 0.39], "600 K": [-0.18, -0.06, 0.09, 0.37], "900 K": [-0.3, -0.15, 0.04, 0.35]}, "conductivity_mass_in_electron_masses": {"300 K": [0.36, 0.36, 0.39, 0.63], "600 K": [0.4, 0.4, 0.43, 0.66], "900 K": [0.45, 0.46, 0.48, 0.71]}, "seebeck_mass_in_electron_masses": {"300 K": [0.63, 0.66, 0.74, 0.94], "600 K": [0.73, 0.73, 0.76, 0.91], "900 K": [0.78, 0.78, 0.8, 0.88]}, "highest_power_factor_over_relaxation_time_1e10_W_per_m_K2_s": {"300 K": 7.0, "600 K": 19, "900 K": 31}, "doping_at_that_power_factor_per_cm3": {"300 K": 6e+19, "600 K": 1e+20, "900 K": 3e+20}, "seebeck_coefficient_at_that_power_factor_microvolt_per_K": {"300 K": -124, "600 K": -141, "900 K": -147}, "gap_of_these_bands_eV": 0.93}, "ground_state": {"method": "r²SCAN+rVV10", "program": "dft", "energy_above_hull_meV_per_atom": 90, "magnetic_order": "none"}, "notes_on_the_results": {"notes": ["The bands are r²SCAN's, corrected by a fit to HSE06's own levels at 38 k-points. Near the edges the fit misses a point that is left out of it by about 5 meV, on average.", "The bands have a gap of 0.93 eV, against a gap of 0.67 eV in r²SCAN with spin–orbit coupling. HSE06 was made self-consistent on a thin k-mesh, which can widen a narrow gap by about 0.05 eV.", "Within 0.3 eV of their bottom, the conduction bands have minima at the zone-boundary point k = (0, 0.5, 0.5) (one valley), at the zone-boundary point k = (0.5, 0, 0) (one valley, 0.02 eV higher) and at the zone-boundary point k = (0, 0.5, 0.5) (one valley, 0.05 eV higher). Here k is in the reciprocal axes of the conventional cell. Valleys with a barrier of under 15 meV between them count as one.", "The undoped crystal's own electrons and holes change the coefficient by 10 μV/K or more up to 10¹⁸ per cm³ at 900 K, and the second set's often at heavier doping and lower temperature too. Those values hang on the gap, and on giving electrons and holes the same relaxation time.", "The undoped values hang on the gap, and the coefficient above all on the assumption that electrons and holes have the same relaxation time. At 600 K they hold only for a perfect crystal, since a real one's defects can outnumber so few carriers. At 600 K the coefficient can be tens of μV/K off, since the sums count no state over 18 kT from the Fermi level. At 300 K the gap is too wide for the sums to give them.", "The remaining notes are on the crystal's structure and ground state.", "At its size, the gap in r²SCAN+rVV10 is typically 20 to 40% too narrow, by our tests, and can be under half the real one."]}, "run_times": {"this_property": ["r²SCAN single point, 2 runs (8 atoms): 10 s (32 k-points) and 19 s (140 k-points) on 4 vCPUs (AMD EPYC).", "r²SCAN single point with band energies (8 atoms, 80 k-points, bands at 139 k-points): 23 s on 16 vCPUs (AMD EPYC).", "r²SCAN single point with band energies (8 atoms, 80 k-points, bands at 51 k-points): 23 s on 4 vCPUs (AMD EPYC).", "r²SCAN+SOC single point with band energies, 5 runs (8 atoms, 60 k-points): from 11 s (bands at 8 k-points) to 41 s (bands at 121 k-points) on 16 vCPUs (AMD EPYC), summing to 1.7 min.", "Gaussian-process model of a hybrid's correction to the bands, 3 runs: 2 s each on 4 vCPUs (AMD EPYC), summing to 6 s.", "HSE06+SOC single point with band energies, 2 runs (8 atoms, 18 k-points, light settings): 56 s (bands at 12 k-points) and 94 s (bands at 18 k-points) on 16 vCPUs (AMD EPYC).", "BoltzTraP2, band interpolation and Boltzmann transport (8 atoms, 10 bands, 216 irreducible k-points): 5 s on 4 vCPUs (AMD EPYC).", "BoltzTraP2, band interpolation and search for valleys (8 atoms, 10 bands, 216 irreducible k-points): 3 s on 4 vCPUs (AMD EPYC).", "Together these used 78 vCPU-minutes."]}}